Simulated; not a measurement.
{"series": "the step the O vacancy + H₂ → 2 H on its cations, at the O vacancy of amorphous Al₂O₃ in a stack of amorphous Al₂O₃ on amorphous InGa₃Zn₂O₈, by its depth at interface 2, amorphous InGa₃Zn₂O₈ over amorphous Al₂O₃", "what_changes": "its depth, and with it the local bonds and strain, which differ from site to site", "about": "These values are gathered from the members' own records, and the series may have further members that aren't given here. A pair of members is compared in the methods that have both. The methods disagree on it if two put it in opposite orders, each by more than any stated margin, and it's otherwise too close to tell if one is within that margin. Signs are counted likewise. A percentage is null where the mean size is within the margin. Agreement between methods doesn't show that they're right.", "quantities": [{"quantity": "the barrier from the start, in eV", "methods_and_checks": ["Plane-wave PAW DFT, with waves that fade out about a cutoff of 510 eV and end at 561, the one k-point (¼, ¼, ¼) and 0.01 eV of Gaussian smearing. A learned potential proposed each route, and r²SCAN and HSE06 each relaxed its ends and its elastic band, unless a member's note says otherwise. The other hybrids are single points on HSE06's path, and the other functionals on r²SCAN's. Each member has its own lowest route, so the partner atoms can differ, as well as what the series changes. A route has a start and an end. Each is this route's own local minimum, with the reactants or the products side by side, and their lowest form can lie well under it. A site alone was relaxed once from the clean stack's structure, with no search for lower forms. Against 10 measured activation energies of H₂'s reaction with dangling bonds and of the H's loss, with zero-point terms, HSE06 was 0.35 eV off on average (16% of their size). That missed our marks, but beat predicting no change between like cases. The others' mean misses were: HISS 0.36 eV (17%), r²SCAN 0.39 eV (18%). At the Si and Ge of a channel, its barriers counted from H₂ in the gas were on average 0.33 eV too low (21%), and its energies to free an H atom 0.48 eV too high (18%). Some of the measured barriers count from H₂ dissolved in the oxide, which could move that first error by 0.1 eV (6%) either way. Those are all in Si, SiGe, SiC or SiO₂, and no other material's, passivant's or step's energy was checked."], "members": [{"member": "at a depth of 1.3 Å (O194, which was bonded to three Al)", "HSE06": 0.3, "HISS": 0.37, "r²SCAN": 0.2, "r²SCAN+rVV10": 0.2, "RPBE": 0.25}, {"member": "at a depth of 5.1 Å (O234, which was bonded to three Al)", "note": "In r²SCAN another route's start, with the reactants placed otherwise, lies 0.10 eV under this one's, so the barrier from there is that much higher. The two paths differ in whether O82–Al149 and O82–Al176 change, so some of the functionals' spread may come from that.", "HSE06": 0.81, "HISS": 0.88, "r²SCAN": 0.79, "r²SCAN+rVV10": 0.81, "RPBE": 0.81}], "agreement": {"margin": 0.05, "all methods": {"on_each_member's_sign": {"agree": 2, "disagree": 0}, "on_each_pair's_order": {"agree": 1, "disagree": 0}}, "HISS against HSE06": {"on_each_member's_sign": {"agree": 2, "disagree": 0}, "on_each_pair's_order": {"agree": 1, "disagree": 0}, "mean_difference": 0.07, "mean_absolute_difference_as_percent_of_the_mean_size": 12.6, "mean_absolute_difference_in_changes_between_members_as_percent_of_their_mean_size": 0.0}, "r²SCAN against HSE06": {"on_each_member's_sign": {"agree": 2, "disagree": 0}, "on_each_pair's_order": {"agree": 1, "disagree": 0}, "mean_difference": -0.06, "mean_absolute_difference_as_percent_of_the_mean_size": 10.8, "mean_absolute_difference_in_changes_between_members_as_percent_of_their_mean_size": 15.7}, "r²SCAN+rVV10 against HSE06": {"on_each_member's_sign": {"agree": 2, "disagree": 0}, "on_each_pair's_order": {"agree": 1, "disagree": 0}, "mean_difference": -0.05, "mean_absolute_difference_as_percent_of_the_mean_size": 9.0, "mean_absolute_difference_in_changes_between_members_as_percent_of_their_mean_size": 19.6}, "RPBE against HSE06": {"on_each_member's_sign": {"agree": 2, "disagree": 0}, "on_each_pair's_order": {"agree": 1, "disagree": 0}, "mean_difference": -0.025, "mean_absolute_difference_as_percent_of_the_mean_size": 4.5, "mean_absolute_difference_in_changes_between_members_as_percent_of_their_mean_size": 9.8}}}, {"quantity": "the reverse barrier, in eV", "methods_and_checks": ["Plane-wave PAW DFT, with waves that fade out about a cutoff of 510 eV and end at 561, the one k-point (¼, ¼, ¼) and 0.01 eV of Gaussian smearing. A learned potential proposed each route, and r²SCAN and HSE06 each relaxed its ends and its elastic band, unless a member's note says otherwise. The other hybrids are single points on HSE06's path, and the other functionals on r²SCAN's. Each member has its own lowest route, so the partner atoms can differ, as well as what the series changes. A route has a start and an end. Each is this route's own local minimum, with the reactants or the products side by side, and their lowest form can lie well under it. A site alone was relaxed once from the clean stack's structure, with no search for lower forms. Against 10 measured activation energies of H₂'s reaction with dangling bonds and of the H's loss, with zero-point terms, HSE06 was 0.35 eV off on average (16% of their size). That missed our marks, but beat predicting no change between like cases. The others' mean misses were: HISS 0.36 eV (17%), r²SCAN 0.39 eV (18%). At the Si and Ge of a channel, its barriers counted from H₂ in the gas were on average 0.33 eV too low (21%), and its energies to free an H atom 0.48 eV too high (18%). Some of the measured barriers count from H₂ dissolved in the oxide, which could move that first error by 0.1 eV (6%) either way. Those are all in Si, SiGe, SiC or SiO₂, and no other material's, passivant's or step's energy was checked."], "members": [{"member": "at a depth of 1.3 Å (O194, which was bonded to three Al)", "HSE06": 1.65, "HISS": 1.99, "r²SCAN": 1.59, "r²SCAN+rVV10": 1.54}, {"member": "at a depth of 5.1 Å (O234, which was bonded to three Al)", "note": "In r²SCAN another route's start, with the reactants placed otherwise, lies 0.10 eV under this one's, so the barrier from there is that much higher. The two paths differ in whether O82–Al149 and O82–Al176 change, so some of the functionals' spread may come from that.", "HSE06": 1.82, "HISS": 2.07, "r²SCAN": 1.7, "r²SCAN+rVV10": 1.68, "RPBE": 1.38}]}, {"quantity": "the reaction energy, in eV", "methods_and_checks": ["Plane-wave PAW DFT, with waves that fade out about a cutoff of 510 eV and end at 561, the one k-point (¼, ¼, ¼) and 0.01 eV of Gaussian smearing. A learned potential proposed each route, and r²SCAN and HSE06 each relaxed its ends and its elastic band, unless a member's note says otherwise. The other hybrids are single points on HSE06's path, and the other functionals on r²SCAN's. Each member has its own lowest route, so the partner atoms can differ, as well as what the series changes. A route has a start and an end. Each is this route's own local minimum, with the reactants or the products side by side, and their lowest form can lie well under it. A site alone was relaxed once from the clean stack's structure, with no search for lower forms. Against 10 measured activation energies of H₂'s reaction with dangling bonds and of the H's loss, with zero-point terms, HSE06 was 0.35 eV off on average (16% of their size). That missed our marks, but beat predicting no change between like cases. The others' mean misses were: HISS 0.36 eV (17%), r²SCAN 0.39 eV (18%). At the Si and Ge of a channel, its barriers counted from H₂ in the gas were on average 0.33 eV too low (21%), and its energies to free an H atom 0.48 eV too high (18%). Some of the measured barriers count from H₂ dissolved in the oxide, which could move that first error by 0.1 eV (6%) either way. Those are all in Si, SiGe, SiC or SiO₂, and no other material's, passivant's or step's energy was checked."], "members": [{"member": "at a depth of 1.3 Å (O194, which was bonded to three Al)", "HSE06": -1.35, "HISS": -1.62, "r²SCAN": -1.39, "r²SCAN+rVV10": -1.35, "RPBE": -0.99}, {"member": "at a depth of 5.1 Å (O234, which was bonded to three Al)", "note": "In r²SCAN another route's start, with the reactants placed otherwise, lies 0.10 eV under this one's, so the barrier from there is that much higher. The two paths differ in whether O82–Al149 and O82–Al176 change, so some of the functionals' spread may come from that.", "HSE06": -1.01, "HISS": -1.19, "r²SCAN": -0.91, "r²SCAN+rVV10": -0.87, "RPBE": -0.56}], "agreement": {"margin": 0.05, "all methods": {"on_each_member's_sign": {"agree": 2, "disagree": 0}, "on_each_pair's_order": {"agree": 1, "disagree": 0}}, "HISS against HSE06": {"on_each_member's_sign": {"agree": 2, "disagree": 0}, "on_each_pair's_order": {"agree": 1, "disagree": 0}, "mean_difference": -0.225, "mean_absolute_difference_as_percent_of_the_mean_size": 19.1, "mean_absolute_difference_in_changes_between_members_as_percent_of_their_mean_size": 26.5}, "r²SCAN against HSE06": {"on_each_member's_sign": {"agree": 2, "disagree": 0}, "on_each_pair's_order": {"agree": 1, "disagree": 0}, "mean_difference": 0.03, "mean_absolute_difference_as_percent_of_the_mean_size": 5.9, "mean_absolute_difference_in_changes_between_members_as_percent_of_their_mean_size": 41.2}, "r²SCAN+rVV10 against HSE06": {"on_each_member's_sign": {"agree": 2, "disagree": 0}, "on_each_pair's_order": {"agree": 1, "disagree": 0}, "mean_difference": 0.07, "mean_absolute_difference_as_percent_of_the_mean_size": 5.9, "mean_absolute_difference_in_changes_between_members_as_percent_of_their_mean_size": 41.2}, "RPBE against HSE06": {"on_each_member's_sign": {"agree": 2, "disagree": 0}, "on_each_pair's_order": {"agree": 1, "disagree": 0}, "mean_difference": 0.405, "mean_absolute_difference_as_percent_of_the_mean_size": 34.3, "mean_absolute_difference_in_changes_between_members_as_percent_of_their_mean_size": 26.5}}}, {"quantity": "the top's height over the separated reactants, with the site neutral, any molecule in the gas and any carrier at the band edge of amorphous InGa₃Zn₂O₈, in eV", "methods_and_checks": ["Plane-wave PAW DFT, with waves that fade out about a cutoff of 510 eV and end at 561, the one k-point (¼, ¼, ¼) and 0.01 eV of Gaussian smearing. A learned potential proposed each route, and r²SCAN and HSE06 each relaxed its ends and its elastic band, unless a member's note says otherwise. The other hybrids are single points on HSE06's path, and the other functionals on r²SCAN's. Each member has its own lowest route, so the partner atoms can differ, as well as what the series changes. A route has a start and an end. Each is this route's own local minimum, with the reactants or the products side by side, and their lowest form can lie well under it. A site alone was relaxed once from the clean stack's structure, with no search for lower forms. Against 10 measured activation energies of H₂'s reaction with dangling bonds and of the H's loss, with zero-point terms, HSE06 was 0.35 eV off on average (16% of their size). That missed our marks, but beat predicting no change between like cases. The others' mean misses were: HISS 0.36 eV (17%), r²SCAN 0.39 eV (18%). At the Si and Ge of a channel, its barriers counted from H₂ in the gas were on average 0.33 eV too low (21%), and its energies to free an H atom 0.48 eV too high (18%). Some of the measured barriers count from H₂ dissolved in the oxide, which could move that first error by 0.1 eV (6%) either way. Those are all in Si, SiGe, SiC or SiO₂, and no other material's, passivant's or step's energy was checked."], "members": [{"member": "at a depth of 1.3 Å (O194, which was bonded to three Al)"}, {"member": "at a depth of 5.1 Å (O234, which was bonded to three Al)", "note": "In r²SCAN another route's start, with the reactants placed otherwise, lies 0.10 eV under this one's, so the barrier from there is that much higher. The two paths differ in whether O82–Al149 and O82–Al176 change, so some of the functionals' spread may come from that.", "HSE06": 1.48, "r²SCAN": 1.37, "r²SCAN+rVV10": 1.26, "RPBE": 1.87}]}]}